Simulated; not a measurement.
{"formula": "Ag2CuTaTe4", "space_group": "P-42m", "property": "refractive index and optical absorption", "method": {"name": "r²SCAN+rVV10 by independent particles, moved to HSE06's gap, without excitons, local fields, phonons or spin–orbit coupling", "program": "dft", "known_error": "In our tests on 54 crystals with direct gaps over 1.2 eV, it missed the refractive index measured below the gap by 3% on average, while Abbe numbers were about a quarter too high, and absorption near the edge was often only half the measured."}, "notes": ["If p, d or f levels of Te form a band edge, spin–orbit coupling mixes them, which can brighten a weak or forbidden transition, though not one that parity forbids.", "The onsets share the error of HSE06's gap. In our tests on nine compounds of Cu with an early transition metal, HSE06 was usually too wide, by 0.3 eV on average, and in two such oxides of Ag it was within 0.25.", "Coordinates of k are in the reciprocal axes of the conventional cell.", "The remaining notes are on the crystal's structure and ground state.", "r²SCAN+rVV10 puts Cu's and Ag's filled d levels too high, so such a compound's gap is typically 0.6 to 1.1 eV too narrow, and can close."], "structure": {"cell": {"a": 6.309, "c": 5.967}, "sites": [["Ag", "2e", 0.5, 0, 0], ["Cu", "1b", 0.5, 0.5, 0.5], ["Ta", "1d", 0.5, 0.5, 0], ["Te", "4n", 0.2587, 0.2587, 0.2683]], "relaxed_in": "r²SCAN+rVV10", "starting_structure": "a calculated one, made by putting other elements into a structure from the Materials Project or the Crystallography Open Database and relaxing it with the learned potential PET-OMat"}, "values": {"refractive_index_at_long_wavelengths": 2.86, "electronic_permittivity": 8.17, "refractive_index_at_589_nm": 3.38, "refractive_index_at_589_nm_by_polarisation": {"across c": 3.29, "along c": 3.56}, "birefringence_at_long_wavelengths": 0.115, "birefringence_at_589_nm": 0.264, "abbe_number": null, "onset_of_direct_absorption_at_1_per_μm_eV": 2.37, "onset_above_band_gap_eV": 0.62, "onset_of_direct_absorption_at_10_per_μm_eV": 2.54, "direct_absorption_at_589_nm_per_μm": 0, "efficiency_of_an_ideal_solar_cell_0.5_μm_thick_by_direct_absorption_percent": 10.9}, "ground_state": {"method": "r²SCAN+rVV10", "program": "dft", "energy_above_hull_meV_per_atom": 0, "magnetic_order": "none"}, "notes_on_the_results": {"notes": ["Every transition is moved up by 0.46 eV, which makes the least direct gap 2.23 eV, as in HSE06. The band gap in HSE06 is 1.75 eV, and without phonons nothing is absorbed between the two.", "The transition across r²SCAN+rVV10's least direct gap, at a point near k = (0.5, 0.5, 0.17), is forbidden or nearly so: its Kane energy 2|p|²/m is under 0.01 eV. The first transition at that point whose mean Kane energy is 1 eV or more lies 0.71 eV higher.", "The polarisations' onsets lie close together: their spread, from where one reaches 1 per μm to where all do, is 0.03 eV.", "Up to 9 eV, the mean ε₂, smoothed, has peaks of 14 at 3.0 eV, 9.4 at 4.3 eV and 8.5 at 7.3 eV.", "The mean index rises by 0.8625 from 656 to 486 nm, for an Abbe number of 2.8, which doesn't count, since the crystal absorbs at or near those wavelengths.", "Sunlight (AM1.5G) offers 21.1 mA/cm² above the band gap of 1.75 eV, of which a film 500 nm thick on a mirror, with no reflection at its front, absorbs 8.3 by direct transitions. With only the radiative loss of a perfect absorber with that gap, a film's efficiency would be 10.9%. With so indirect a gap a real film also absorbs with a phonon's help, as silicon does, and could be far more efficient.", "Spin–orbit coupling, which is left out, narrows the band gap by 0.10 eV, but hardly changes the least direct one."]}, "run_times": {"this_property": ["HSE06 single point with band energies (8 atoms, 54 k-points, bands at 9 k-points): 28 s on 16 vCPUs (AMD EPYC).", "r²SCAN+rVV10 single point with independent-particle optics, 2 runs (8 atoms, 5×5×5 k-mesh): 33 s (1 k-point for the optics, 21 empty bands) and 5.2 min (48 empty bands) on 4 vCPUs (Intel Xeon 6975P-C).", "Together these used 30 vCPU-minutes."]}}